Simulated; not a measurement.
{"formula": "CsAu(NH3)", "space_group": "C2/c", "property": "refractive index and optical absorption", "method": {"name": "r²SCAN by independent particles, moved to HSE06's gap, without excitons, local fields, phonons or spin–orbit coupling", "program": "dft", "known_error": "In our tests on 54 crystals with direct gaps over 1.2 eV, it missed the refractive index measured below the gap by 3% on average, while Abbe numbers were about a quarter too high, and absorption near the edge was often only half the measured."}, "notes": ["If p, d or f levels of Au form a band edge, spin–orbit coupling mixes them, which can brighten a weak or forbidden transition, though not one that parity forbids, and can shrink the spread between polarisations.", "The onsets share the error of HSE06's gap. In our tests on 150 semiconductors to which it gave 1 to 4 eV, HSE06 missed the measured gap by 0.3 eV on average, and was up to about 1 eV too narrow in ionic ones.", "Coordinates of k are in the reciprocal axes of the conventional cell."], "structure": {"cell": {"a": 7.623, "b": 7.007, "c": 16.654, "beta": 103.5}, "sites": [["Cs", "8f", 0.0717, 0.1258, 0.3949], ["Au", "8f", 0.102, 0.3753, 0.951], ["N", "8f", 0.2222, 0.519, 0.2489], ["H", "8f", 0.1695, 0.4542, 0.7991], ["H", "8f", 0.2466, 0.376, 0.2493], ["H", "8f", 0.1207, 0.4554, 0.6975]], "relaxed_in": "r²SCAN", "starting_structure": "a measured one from the Crystallography Open Database"}, "values": {"refractive_index_at_long_wavelengths": 2.42, "electronic_permittivity": 5.85, "refractive_index_at_589_nm": 2.9, "refractive_index_at_589_nm_by_polarisation": {"nearly perpendicular to the ab plane": 2.69, "at 5° from a": 3.07, "along b": 2.98}, "birefringence_at_long_wavelengths": 0.143, "birefringence_at_589_nm": 0.384, "abbe_number": null, "onset_of_direct_absorption_at_1_per_μm_eV": 1.51, "onset_above_band_gap_eV": 0.4, "onset_of_direct_absorption_at_10_per_μm_eV": 1.89, "direct_absorption_at_589_nm_per_μm": 17, "efficiency_of_an_ideal_solar_cell_0.5_μm_thick_by_direct_absorption_percent": 23.8}, "ground_state": {"method": "r²SCAN", "program": "dft", "energy_above_hull_meV_per_atom": 12, "magnetic_order": "none"}, "notes_on_the_results": {"notes": ["Every transition is moved up by 0.02 eV, which makes the least direct gap 1.16 eV, as in HSE06. The band gap in HSE06 is 1.10 eV, and without phonons nothing is absorbed between the two.", "The transition across r²SCAN's least direct gap, at the zone-boundary point k = (0.5, 0.5, 0), is forbidden or nearly so: its Kane energy 2|p|²/m is under 0.01 eV. The first transition at that point whose mean Kane energy is 1 eV or more lies 0.82 eV higher.", "Direct absorption that is under 1 per μm, but can still matter in a thick piece, begins at the least direct gap of 1.16 eV.", "Some polarisation reaches 1 per μm at 1.27 eV, and at 1.62 eV all of them do, a spread of 0.35 eV. The first polarisation lies perpendicular to the ab plane and the last along b, 90° apart.", "Up to 8 eV, the mean ε₂, smoothed, has a peak of 7.3 at 2.6 eV.", "Light of 589 nm lies above the direct gap, so the index there is the real part of a complex one, which we haven't tested and which can change fast with the wavelength. The mean index doesn't rise from 656 nm to 486, where it is 3.09 and 2.68, so it has no Abbe number.", "Sunlight (AM1.5G) offers 44.1 mA/cm² above the band gap of 1.10 eV, of which a film 500 nm thick on a mirror, with no reflection at its front, absorbs 32.2 by direct transitions. With only the radiative loss of a perfect absorber with that gap, a film's efficiency would be 23.8%.", "The remaining notes are on the crystal's structure and ground state.", "At its size, the gap in r²SCAN is typically 20 to 40% too narrow, by our tests, and can be under half the real one."]}, "run_times": {"this_property": ["HSE06 single point with band energies (24 atoms, 48 k-points, bands at 3 k-points): 33 s on 32 vCPUs (AMD EPYC).", "r²SCAN single point with independent-particle optics (24 atoms, 48 k-points, 86 empty bands): 16 min on 4 vCPUs (AMD EPYC).", "r²SCAN single point with independent-particle optics (24 atoms, 48 k-points, 1 k-point for the optics, 33 empty bands): 14 s on 16 vCPUs (AMD EPYC).", "Together these used 85 vCPU-minutes."]}}